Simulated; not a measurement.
{"formula": "TlGaSe2", "space_group": "I4/mcm", "property": "infrared spectrum", "method": {"name": "r²SCAN+rVV10, from the harmonic vibrations at Γ and the Born charges, with the response to a field in r²SCAN", "program": "dft", "known_error": "In our tests of r²SCAN on 200 measured infrared and Raman lines of 41 crystals, half of the frequencies were within 1.6% and nine in ten within 7%, soft ones worst, but no intensity was compared with a measurement."}, "notes": ["Only a few kinds of bond are examined in naming a mode's motion, so it may also stretch others.", "The lines are at their harmonic, transverse frequencies. Stability away from Γ wasn't calculated. Intensities are areas, averaged over directions and for a mole of the formula as it's written. A relative one has the largest as 100, and is null where symmetry forbids the line. Brackets give the direction of the field that is absorbed. Only the main shares of the kinetic energy are given.", "The values leave out spin–orbit coupling.", "The remaining notes are on the crystal's structure and ground state.", "The measured crystal that matches it was made under high pressure, and may be only metastable at normal pressure.", "Without spin–orbit coupling, a narrow gap in r²SCAN+rVV10 of a compound of Sb, Te, Hg or Tl can be too wide as well as too narrow.", "With spin–orbit coupling a gap in r²SCAN+rVV10 is usually too narrow, so it needn't be nearer the real one than the gap without."], "caution": "Some of these results are doubtful; see the notes after them.", "structure": {"cell": {"a": 8.025, "c": 6.42}, "sites": [["Tl", "4a", 0, 0, 0.25], ["Ga", "4b", 0, 0.5, 0.25], ["Se", "8h", 0.1613, 0.6613, 0]], "relaxed_in": "r²SCAN+rVV10", "starting_structure": "a measured one from the Crystallography Open Database"}, "values": {"infrared_active_lines": 5, "strongest_line_cm-1": 212, "its_intensity_km_per_mol": 401, "total_intensity_km_per_mol": 856, "highest_polar_longitudinal_frequency_cm-1": 259, "lines": [{"frequency_cm-1": 19, "symmetry": "Eg", "relative_intensity": null, "raman_active": true, "kinetic_energy": "Tl 100%"}, {"frequency_cm-1": 22, "symmetry": "A2u (∥ c)", "relative_intensity": 10, "raman_active": false, "kinetic_energy": "Tl 53%, Se 33%"}, {"frequency_cm-1": 53, "symmetry": "Eu (⊥ c)", "relative_intensity": 24, "raman_active": false, "kinetic_energy": "Tl 50%, Se 32%, Ga 18%"}, {"frequency_cm-1": 58, "symmetry": "A2g", "relative_intensity": null, "raman_active": false, "kinetic_energy": "Se 66%, Tl 34%"}, {"frequency_cm-1": 86, "symmetry": "Eg", "relative_intensity": null, "raman_active": true, "kinetic_energy": "Ga 50%, Se 50%"}, {"frequency_cm-1": 99, "symmetry": "A2g", "relative_intensity": null, "raman_active": false, "kinetic_energy": "Tl 66%, Se 34%"}, {"frequency_cm-1": 109, "symmetry": "B1g", "relative_intensity": null, "raman_active": true, "kinetic_energy": "Se 100%"}, {"frequency_cm-1": 114, "symmetry": "Eu (⊥ c)", "relative_intensity": 19, "raman_active": false, "kinetic_energy": "Se 91%"}, {"frequency_cm-1": 152, "symmetry": "B2g", "relative_intensity": null, "raman_active": true, "kinetic_energy": "Se 65%, Ga 35%"}, {"frequency_cm-1": 168, "symmetry": "B1u", "relative_intensity": null, "raman_active": false, "kinetic_energy": "Se 100%"}, {"frequency_cm-1": 197, "symmetry": "Eg", "relative_intensity": null, "raman_active": true, "kinetic_energy": "Se 50%, Ga 50%", "motion": "stretches Ga–Se"}, {"frequency_cm-1": 199, "symmetry": "A1g", "relative_intensity": null, "raman_active": true, "kinetic_energy": "Se 100%", "motion": "stretches Ga–Se"}, {"frequency_cm-1": 212, "symmetry": "A2u (∥ c)", "relative_intensity": 100, "raman_active": false, "kinetic_energy": "Ga 69%, Se 31%", "motion": "stretches Ga–Se"}, {"frequency_cm-1": 238, "symmetry": "Eu (⊥ c)", "relative_intensity": 61, "raman_active": false, "kinetic_energy": "Ga 59%, Se 41%", "motion": "stretches Ga–Se"}, {"frequency_cm-1": 276, "symmetry": "B2g", "relative_intensity": null, "raman_active": true, "kinetic_energy": "Ga 65%, Se 35%", "motion": "stretches Ga–Se"}]}, "ground_state": {"method": "r²SCAN+rVV10", "program": "dft", "energy_above_hull_meV_per_atom": 0, "magnetic_order": "none"}, "notes_on_the_results": {"notes": ["By symmetry, the optical modes are A1g + B1g + 2B2g + 3Eg, seen in Raman spectra alone; 2A2u + 3Eu, seen in infrared spectra alone; and 2A2g + B1u, seen in neither.", "The Born charges, as means over directions and each element's atoms, are 2.39 for Tl, 2.57 for Ga and −2.48 for Se. A line's dipole needn't follow from the mean Born charges, since their principal values run from 1.94 to 3.82 for Ga.", "The lowest vibration at Γ, at 19 cm⁻¹, is too near zero to tell whether the crystal would distort."]}, "run_times": {"this_property": ["r²SCAN+rVV10 finite-difference Γ-point phonons with their ground state, 2 runs (8 atoms): 34 s (192 k-points) and 2.1 min (9×9×9 k-mesh) on 16 vCPUs (AMD EPYC).", "r²SCAN DFPT permittivity and Born charges with their ground state (8 atoms, 192 k-points, 8×8×8 k-mesh for the density and further k-points of its own for the field's response): 45 s on 16 vCPUs (AMD EPYC).", "Together these used 55 vCPU-minutes."]}}